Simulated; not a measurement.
{"formula": "Ca2Pt4Si3Sb", "space_group": "P-4m2", "property": "optical response and colour of a metal", "method": {"name": "r²SCAN", "program": "dft", "known_error": "In our tests on 21 metals, its reflectance near 633 nm missed the measured one by 4 percentage points in the median, but by 19 to 28 in copper, TiN and AuAl₂, and in an earlier test by 38 in VN."}, "notes": ["The spectrum is that of independent particles, without local fields or spin–orbit coupling. The free electrons' damping isn't calculated, but taken as 0.1 eV. The transitions between bands are smeared by 0.1 eV, and their lifetimes, which would smooth peaks and dips, are left out.", "A reflectance is a flat surface's at normal incidence, and the colour is that of its mirror reflection in daylight. They and ε are means over polarisations. The film is free-standing and has that mean ε, and the sunlight is AM1.5G. The sphere is far smaller than the wavelength, and a value for a range is a mean over photon energy.", "The lowest plasmon is taken as the first energy at which ε₁ rises through zero with an ε₂ under 2, or under 5 if that zero is sharp. The strongest peak of energy loss can lie far higher. Over 8 eV ε₁ often grazes zero, so the plasmon can be many eV wide, and another zero could have counted. Its energy hasn't been tested against measurement."], "values": {"unscreened_plasma_energy_of_free_electrons_eV": 4.68, "least_unscreened_plasma_energy_over_polarisations_eV": 1.9, "polarisation_of_plasmon_and_onset": "across c", "lowest_plasmon_eV": 16.57, "interband_onset_eV": null, "reflectance_percent": {"450 nm": 52, "550 nm": 55, "633 nm": 66, "650 nm": 66}, "permittivity_at_633_nm": {"ε1": -10, "ε2": 13}, "interband_ε2": {"0.5 eV": 50, "0.75 eV": 35, "1 eV": 34, "1.25 eV": 30, "1.5 eV": 26, "2 eV": 12, "3 eV": 5.5, "5 eV": 7.0}, "plasmonic_quality_−ε1/ε2_at_633_nm": 0.74, "colour_CIELAB": {"L*": 80, "a*": 4, "b*": 5, "C*": 7}, "sunlight_absorbed_by_an_opaque_piece_percent": 36, "daylight_through_a_10_nm_film_percent": 35, "width_of_hyperbolic_range_eV": 0.0, "absorption_of_a_small_sphere_in_water_um2_per_um3": {"400 to 700 nm": 28, "700 to 1350 nm": 4.7}, "mean_interband_ε2_from_800_to_2500_nm": 33}, "structure": {"cell": {"a": 4.306, "c": 10.087}, "sites": [["Ca", "2g", 0, 0.5, 0.2414], ["Pt", "1a", 0, 0, 0], ["Pt", "1b", 0.5, 0.5, 0], ["Pt", "2g", 0, 0.5, 0.6454], ["Si", "1c", 0.5, 0.5, 0.5], ["Si", "2g", 0, 0.5, 0.8809], ["Sb", "1d", 0, 0, 0.5]], "relaxed_in": "r²SCAN", "starting_structure": "a calculated one from the Alexandria database"}, "ground_state": {"method": "r²SCAN", "program": "dft", "energy_above_hull_meV_per_atom": 87, "magnetic_order": "none"}, "notes_on_the_results": {"notes": ["The free electrons' plasma energy is 4.68 eV (5.6 across c and 1.9 along c). The plasmon is given for light polarised across c, where the crystal conducts best. That polarisation's ε₁ first rises through zero at 3.15 eV, but with an ε₂ of 5.7 that is too damped to count as a plasmon. The lowest zero that is sharp, or has little loss, is the plasmon at 16.57 eV.", "Up to 8 eV, the mean ε₂ of the transitions between bands has local peaks of 7.2 at 3.7 eV and 7.9 at 5.8 eV. For light polarised across c, the ε₂ of the transitions between bands is already over 1 at 0.3 eV, the lowest energy that is looked at, so no onset is given. A clear window, in which it stays under 1 just above the plasmon, is looked for only where the plasmon lies under 5 eV.", "At 633 nm, depending on the polarisation, it reflects 65% across c and 68% along c, a contrast of 3 points.", "Between 0.5 and 5 eV, a small sphere of it in water absorbs with its most prominent peak at 2.96 eV, where its cross-section for each volume is 51 μm² per μm³ and ε is −1.6 + 5.0i for the polarisation that absorbs most. The sphere's plasmon needs ε₁ near −3.5 and a small ε₂.", "From 5.66 eV to 6.49 eV, ε₁ is negative for one polarisation and positive for another, and that is the widest of several such stretches. But to count as hyperbolic it has to be larger in size than ε₂ in both, and no such range is 0.05 eV wide. Within that stretch it comes nearest at 5.84 eV, where ε is 1.5 + 7.9i across c and −1.5 + 8.0i along c."]}, "run_times": {"this_property": ["r²SCAN single point with independent-particle optics (10 atoms, 294 k-points, 147-point k-mesh for the optics, 148 bands, k·p interpolation between the k-points): 87 s on 4 vCPUs (AMD EPYC)."]}}